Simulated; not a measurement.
{"formula": "Ni2ZrAl", "space_group": "Fm-3m", "property": "relaxed structure and ground state", "method": {"name": "BEEF-vdW", "program": "VASP 6.6.1", "in_general": "The crystal is relaxed with density functional theory in VASP, a plane-wave PAW code, using BEEF-vdW, a nonlocal van der Waals functional that was trained on molecules, solids and surfaces, with spin. DFT starts from a learned potential's guess (PET-MAD or PET-OMat) where that lies near the starting structure, and from the starting structure too where the guess goes far. A few collinear magnetic orders are tried wherever a moment survives, and the relaxation keeps the starting symmetry unless such an order lowers it. All this is at 0 K, for perfectly ordered crystals, without zero-point energy, spin–orbit coupling or a Hubbard U. VASP gives the energies, forces and stresses, and our own optimiser moves the atoms and the cell, with the stress corrected for the finite cutoff."}, "structure": {"cell": {"a": 6.149}, "sites": [["Ni", "8c", 0.25, 0.25, 0.25], ["Zr", "4a", 0, 0, 0], ["Al", "4b", 0.5, 0.5, 0.5]], "relaxed_in": "BEEF-vdW", "starting_structure": "a calculated one from the Materials Project", "before_relaxation": {"space_group": "Fm-3m", "cell": {"a": 6.08}, "sites": [["Ni", "8c", 0.25, 0.25, 0.25], ["Zr", "4a", 0, 0, 0], ["Al", "4b", 0.5, 0.5, 0.5]]}}, "values": {"volume_Å3_per_atom": 14.53, "density_g_per_cm3": 6.73, "formation_energy_eV_per_atom": -0.616, "band_gap_eV": 0.0, "magnetic_order": "none"}, "notes_on_the_results": {"notes": ["Relaxed Ni₂ZrAl: space group Fm-3m, 4 atoms in the primitive cell, 14.53 Å³ per atom, 6.73 g/cm³", "Neighbours: Ni has 4 Al at 2.66 Å, 4 Zr at 2.66 Å and 6 Ni at 3.07 Å. Zr has 8 Ni at 2.66 Å and 6 Al at 3.07 Å. Al has 8 Ni at 2.66 Å and 6 Zr at 3.07 Å.", "Formation energy: −0.616 eV per atom, from ferromagnetic fcc Ni (space group Fm-3m), hcp Zr (space group P6_3/mmc) and fcc Al (space group Fm-3m).", "Magnetism: no moments. No lower state came from starting with parallel or opposed spins.", "Band gap (BEEF-vdW): none, so it is a metal. The density of states at the Fermi level, averaged over about 0.1 eV, is 0.85 per eV per atom."]}, "run_times": {"this_calculation": ["VASP, BEEF-vdW single point, 9 runs (light settings): from 21 s (4 atoms, 432 k-points) to 2.8 min (8 atoms, 256 k-points, spin-polarised) on 16 vCPUs, summing to 9.8 min.", "The learned potential PET-OMat, finite-difference Hessian to precondition DFT's relaxation, 2 runs (4 atoms): 8 to 9 s each on 4 vCPUs (Intel Xeon).", "VASP, BEEF-vdW relaxation, 2 runs (4 atoms, 3 steps): 79 s (7×7×7 k-mesh) and 2.1 min (12×12×12 k-mesh) on 16 vCPUs.", "VASP, BEEF-vdW single point with band energies (4 atoms, 9×9×9 k-mesh, bands at 72 k-points): 56 s on 16 vCPUs (AMD EPYC).", "Together these used 3.8 vCPU-hours."]}}